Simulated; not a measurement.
{"material": "amorphous Al₀.₉Si₀.₁O₁.₅₅ on InSb", "family": "amorphous insulators on silicon, germanium and other cubic channels", "design": {"channel": "InSb", "host": "Al", "guest": "Si", "share": 0.1, "nitrogen": 0}, "what": "one periodic stack of amorphous Al₀.₉Si₀.₁O₁.₅₅ and InSb(001), with two interfaces", "formula": "Al76In48O142Sb40Si8", "method": "A stack is periodic, with two abrupt interfaces on InSb(001), and has no native oxide, interlayer, hydrogen or fixed charge. Both of the channel's faces end in In. The insulator has just enough extra anions to take the electrons of the faces' cut bonds. The insulator was melted and quenched between the faces by the learned potential PET-MAD, with every mass set to 25 u, under restraints that keep the channel whole, its back bonds free of anions, the anions apart and the film unpolarised. Then r²SCAN relaxed it for up to about eight steps at one k-point, with the channel's inner planes held, and lined up the two sides by the potentials at their atoms. The insulator's edges are medians over 6 cells of the glass alone, which PET-MAD quenched and r²SCAN relaxed. They are from PBE0 with 1/ε∞ of exact exchange, in one snapshot of PET-MAD's zero-point and 300 K vibrations. The channel's edges are HSE06's at r²SCAN's lattice, with the valence edge raised as spin–orbit coupling raises r²SCAN's. The code is our DFT code, but for the channel's lattice and spin–orbit shift and the glass's ε∞, which are VASP's.", "check_against_measurements": {"summary": "This method failed its check, against internal photoemission from one group on 12 channels and photoemission from seven groups on silicon. Between channels, a change in the insulator's conduction edge over the channel's valence edge was 0.68 eV off (root mean square), where 0.5 was allowed and predicting no change gives 0.70. A change of insulator was 0.69 eV off for electrons, against 0.64, and 0.87 for holes, against 0.92. Without silica, both were about twice as far off as predicting no change. Against internal photoemission, the conduction edges of insulators other than silica lay 0.5 eV too low on silicon, on average, and 0.5 eV too high on germanium. Barriers for holes were 0.7 eV too high on average, and Al₂O₃'s and HfO₂'s on silicon 0.9 to 2.3 eV too high. Nine of the alloy channels weren't compared, SiGe among them. The channel's gap, which the barrier for electrons subtracts, is unchecked, as are the density, the permittivity and the bonds.", "properties": {}}, "caveats": ["The potential feels no long-range field, and it sets where the ions near the interface end up, and so the interface's dipole. Melting eight pairs again in r²SCAN moved their mean barriers by up to 0.7 eV, and the standard errors leave that out.", "A stack has a gap if r²SCAN gives it over 0.3 eV at its one k-point. The others are averaged in, and the mean is unsound if they are the majority.", "By our own rule, a cell is partly crystallised if its cations' strongest Bragg peak is over half a perfect crystal's. Glassy ones have 0.15 to 0.4 of it, and some lie between.", "The hybrid's gaps of these glasses can miss those of real films by about 2 eV either way. Silica's is 9.9 eV against a measured 8.9 (Afanas'ev and Stesmans, 2000)."], "caution": "Some of these results are doubtful; see the notes after them.", "against_photoemission": "This very pair wasn't compared. In the check's Al₂O₃ on InSb, the insulator's conduction edge over the channel's valence edge is 0.12 eV above one group's measured value, and the barrier for holes is 0.94 eV above what follows from that group's gap of the insulator. This design may miss by another amount.", "this_stack": {"electron_barrier_ev": 3.55, "hole_barrier_ev": 3.935, "r2scan_gap_at_one_k_point_ev": 0.667}, "mean_of_all_stacks": {"electron_barrier_ev": 3.342, "hole_barrier_ev": 4.142, "percent_with_a_gap": 100.0}, "partly_crystallised": false, "strongest_bragg_peak_of_the_cations": 0.146, "mean_atom_of_the_channel_faces": {"bonds_to_insulator_anions": 2.312, "bonds_to_insulator_cations": 0.375, "bonds_along_the_face": 0.0, "share_with_under_four_bonds": 0.0}, "largest_force_left_ev_angstrom": 0.074, "quench_ps": 14.1, "structure_from_learned_potential": {"lattice_angstrom": [[13.113, 0.0, 0.0], [0.0, 13.113, 0.0], [0.0, 0.0, 33.763]], "sites_fractional": [["In", 0.058, 0.0231, 0.487], ["In", 0.2676, 0.2566, 0.4839], ["In", 0.9883, 0.4989, 0.4975], ["In", 0.2739, 0.768, 0.4757], ["In", 0.4771, 0.9831, 0.4886], ["In", 0.7591, 0.2855, 0.475], ["In", 0.5359, 0.5438, 0.484], ["In", 0.7378, 0.7646, 0.4731], ["Sb", 0.1246, 0.3869, 0.4454], ["Sb", 0.3905, 0.1327, 0.4351], ["Sb", 0.1309, 0.8819, 0.432], ["Sb", 0.3787, 0.6196, 0.4325], ["Sb", 0.6188, 0.3949, 0.4313], ["Sb", 0.8898, 0.1362, 0.4398], ["Sb", 0.621, 0.9021, 0.4317], ["Sb", 0.8789, 0.6255, 0.4397], ["In", 0.0055, 0.2575, 0.3892], ["In", 0.2594, 0.0101, 0.3871], ["In", 0.9997, 0.7496, 0.3885], ["In", 0.2477, 0.4989, 0.3882], ["In", 0.507, 0.2563, 0.3857], ["In", 0.7644, 0.0189, 0.3883], ["In", 0.5032, 0.7559, 0.3885], ["In", 0.7577, 0.5083, 0.3868], ["Sb", 0.125, 0.125, 0.3398], ["Sb", 0.375, 0.375, 0.3398], ["Sb", 0.125, 0.625, 0.3398], ["Sb", 0.375, 0.875, 0.3398], ["Sb", 0.625, 0.125, 0.3398], ["Sb", 0.875, 0.375, 0.3398], ["Sb", 0.625, 0.625, 0.3398], ["Sb", 0.875, 0.875, 0.3398], ["In", 0.0, 0.0, 0.2913], ["In", 0.25, 0.25, 0.2913], ["In", 0.0, 0.5, 0.2913], ["In", 0.25, 0.75, 0.2913], ["In", 0.5, 0.0, 0.2913], ["In", 0.75, 0.25, 0.2913], ["In", 0.5, 0.5, 0.2913], ["In", 0.75, 0.75, 0.2913], ["Sb", 0.125, 0.375, 0.2427], ["Sb", 0.375, 0.125, 0.2427], ["Sb", 0.125, 0.875, 0.2427], ["Sb", 0.375, 0.625, 0.2427], ["Sb", 0.625, 0.375, 0.2427], ["Sb", 0.875, 0.125, 0.2427], ["Sb", 0.625, 0.875, 0.2427], ["Sb", 0.875, 0.625, 0.2427], ["In", 0.0, 0.25, 0.1942], ["In", 0.25, 0.0, 0.1942], ["In", 0.0, 0.75, 0.1942], ["In", 0.25, 0.5, 0.1942], ["In", 0.5, 0.25, 0.1942], ["In", 0.75, 0.0, 0.1942], ["In", 0.5, 0.75, 0.1942], ["In", 0.75, 0.5, 0.1942], ["Sb", 0.125, 0.125, 0.1456], ["Sb", 0.375, 0.375, 0.1456], ["Sb", 0.125, 0.625, 0.1456], ["Sb", 0.375, 0.875, 0.1456], ["Sb", 0.625, 0.125, 0.1456], ["Sb", 0.875, 0.375, 0.1456], ["Sb", 0.625, 0.625, 0.1456], ["Sb", 0.875, 0.875, 0.1456], ["In", 0.9886, 0.0127, 0.0936], ["In", 0.2572, 0.244, 0.098], ["In", 0.0033, 0.4929, 0.098], ["In", 0.247, 0.7536, 0.0983], ["In", 0.5042, 0.9995, 0.0987], ["In", 0.7523, 0.2487, 0.0926], ["In", 0.4992, 0.498, 0.094], ["In", 0.7519, 0.7472, 0.1003], ["Sb", 0.128, 0.3659, 0.0501], ["Sb", 0.3601, 0.0959, 0.0525], ["Sb", 0.1258, 0.8784, 0.048], ["Sb", 0.3592, 0.6255, 0.0488], ["Sb", 0.6222, 0.3688, 0.0413], ["Sb", 0.8646, 0.1264, 0.0287], ["Sb", 0.6407, 0.8781, 0.0515], ["Sb", 0.8645, 0.6107, 0.0549], ["In", 0.0533, 0.2147, 0.9972], ["In", 0.2451, 0.9765, 0.9878], ["In", 0.009, 0.722, 0.0137], ["In", 0.2087, 0.5187, 0.9991], ["In", 0.4897, 0.2171, 0.0079], ["In", 0.8066, 0.9244, 0.999], ["In", 0.4943, 0.7668, 0.0111], ["In", 0.7739, 0.4796, 0.9978], ["Al", 0.8273, 0.358, 0.8612], ["O", 0.9065, 0.6376, 0.7778], ["O", 0.7939, 0.4261, 0.504], ["O", 0.2286, 0.5369, 0.5528], ["O", 0.2262, 0.9341, 0.7308], ["O", 0.9454, 0.0215, 0.8586], ["Al", 0.489, 0.2785, 0.636], ["O", 0.1437, 0.7009, 0.6037], ["O", 0.8441, 0.4117, 0.9102], ["O", 0.741, 0.0032, 0.947], ["Al", 0.1574, 0.8647, 0.5623], ["O", 0.3743, 0.2711, 0.9676], ["Al", 0.8185, 0.4155, 0.7135], ["O", 0.1517, 0.3561, 0.8645], ["Al", 0.6285, 0.7974, 0.7595], ["O", 0.4231, 0.8213, 0.4887], ["Al", 0.8182, 0.5557, 0.8987], ["O", 0.5818, 0.6753, 0.7397], ["Si", 0.1149, 0.6064, 0.8056], ["O", 0.1732, 0.1192, 0.7024], ["Si", 0.4715, 0.602, 0.951], ["Al", 0.3724, 0.4963, 0.6629], ["O", 0.9693, 0.8199, 0.6559], ["O", 0.2542, 0.5497, 0.6396], ["O", 0.0697, 0.5051, 0.6956], ["O", 0.3604, 0.7801, 0.7316], ["Al", 0.3552, 0.8179, 0.9351], ["O", 0.0412, 0.8627, 0.5886], ["O", 0.2289, 0.2311, 0.9095], ["O", 0.5277, 0.2001, 0.8555], ["O", 0.8273, 0.9516, 0.5804], ["Al", 0.6138, 0.3484, 0.557], ["O", 0.9575, 0.3402, 0.8365], ["Al", 0.4382, 0.6641, 0.7308], ["Al", 0.2509, 0.6617, 0.8659], ["O", 0.7594, 0.6553, 0.6419], ["O", 0.3841, 0.1705, 0.7026], ["O", 0.8304, 0.8601, 0.8982], ["Al", 0.6707, 0.2098, 0.8669], ["O", 0.0756, 0.2764, 0.763], ["O", 0.7489, 0.5637, 0.9461], ["Al", 0.2554, 0.0664, 0.5296], ["Al", 0.4804, 0.69, 0.6399], ["Al", 0.8831, 0.1092, 0.6849], ["Al", 0.367, 0.39, 0.941], ["Si", 0.1593, 0.3107, 0.6316], ["Al", 0.2207, 0.7984, 0.7155], ["Al", 0.4554, 0.0977, 0.8339], ["O", 0.0245, 0.5338, 0.8237], ["O", 0.7053, 0.1238, 0.5857], ["Si", 0.6794, 0.2184, 0.6912], ["Si", 0.6557, 0.128, 0.5426], ["Al", 0.1005, 0.1179, 0.6582], ["O", 0.1143, 0.5728, 0.7585], ["O", 0.3148, 0.0093, 0.6616], ["Al", 0.5214, 0.8838, 0.8709], ["O", 0.0618, 0.3833, 0.6268], ["O", 0.5323, 0.1028, 0.5408], ["O", 0.981, 0.596, 0.6219], ["O", 0.0419, 0.2932, 0.9413], ["O", 0.3386, 0.0605, 0.8536], ["O", 0.4749, 0.9584, 0.6085], ["O", 0.6594, 0.2473, 0.5248], ["O", 0.4078, 0.0002, 0.738], ["O", 0.7183, 0.7388, 0.7975], ["O", 0.7777, 0.5787, 0.5635], ["Al", 0.489, 0.5484, 0.5708], ["O", 0.6862, 0.7893, 0.9443], ["O", 0.4477, 0.1526, 0.7832], ["O", 0.927, 0.836, 0.8155], ["Al", 0.0123, 0.7374, 0.6151], ["Al", 0.3913, 0.9003, 0.5749], ["Al", 0.1493, 0.8259, 0.8983], ["O", 0.7267, 0.5114, 0.7888], ["O", 0.7385, 0.5296, 0.71], ["O", 0.1023, 0.9928, 0.642], ["Al", 0.499, 0.7431, 0.5199], ["O", 0.8643, 0.0235, 0.7215], ["O", 0.5641, 0.4617, 0.7586], ["Al", 0.7849, 0.9336, 0.7382], ["Al", 0.2447, 0.6898, 0.6434], ["O", 0.6052, 0.267, 0.6582], ["O", 0.5481, 0.5989, 0.9119], ["Al", 0.3224, 0.3181, 0.7026], ["Al", 0.2756, 0.4809, 0.5948], ["Al", 0.9471, 0.3891, 0.9411], ["Al", 0.1926, 0.541, 0.7138], ["Al", 0.4798, 0.9975, 0.9505], ["O", 0.7182, 0.0902, 0.8404], ["O", 0.9219, 0.4631, 0.5575], ["O", 0.6753, 0.9449, 0.6317], ["O", 0.3959, 0.8811, 0.8908], ["O", 0.2264, 0.8555, 0.942], ["O", 0.1081, 0.1646, 0.8367], ["O", 0.5026, 0.8267, 0.5607], ["Al", 0.0112, 0.2399, 0.8049], ["Al", 0.056, 0.6007, 0.9252], ["O", 0.1849, 0.1231, 0.49], ["Al", 0.4921, 0.107, 0.7277], ["O", 0.5303, 0.9872, 0.8348], ["O", 0.9328, 0.0556, 0.5179], ["O", 0.2545, 0.1126, 0.7715], ["O", 0.4113, 0.3602, 0.6645], ["O", 0.2062, 0.8169, 0.6637], ["Al", 0.6227, 0.4368, 0.8124], ["O", 0.8167, 0.225, 0.8715], ["Al", 0.0432, 0.4321, 0.8554], ["O", 0.5539, 0.8015, 0.6489], ["Al", 0.438, 0.0448, 0.6459], ["O", 0.0726, 0.8033, 0.7357], ["Al", 0.29, 0.1734, 0.95], ["O", 0.1889, 0.3037, 0.6815], ["O", 0.9155, 0.1533, 0.7997], ["O", 0.6101, 0.6888, 0.4977], ["O", 0.2446, 0.7966, 0.8627], ["Al", 0.7001, 0.8982, 0.9154], ["O", 0.3267, 0.1826, 0.5401], ["Al", 0.2197, 0.9844, 0.7785], ["Al", 0.1553, 0.6438, 0.5551], ["O", 0.3634, 0.7249, 0.6208], ["Al", 0.0782, 0.0345, 0.8445], ["O", 0.5473, 0.5539, 0.8268], ["Al", 0.9852, 0.9371, 0.6269], ["Al", 0.6968, 0.6521, 0.5984], ["Al", 0.8492, 0.7548, 0.7853], ["O", 0.4256, 0.8852, 0.9735], ["Si", 0.7979, 0.4551, 0.5509], ["O", 0.3232, 0.2499, 0.8283], ["Al", 0.6508, 0.5569, 0.7473], ["O", 0.3598, 0.0598, 0.9478], ["O", 0.4246, 0.4949, 0.9636], ["Al", 0.6056, 0.9112, 0.6751], ["O", 0.3117, 0.9095, 0.8029], ["Al", 0.4017, 0.883, 0.7633], ["O", 0.7612, 0.2991, 0.7101], ["O", 0.2155, 0.5772, 0.8287], ["O", 0.9124, 0.4129, 0.9885], ["O", 0.5662, 0.6433, 0.9797], ["O", 0.3622, 0.9819, 0.5336], ["O", 0.8416, 0.4992, 0.8496], ["O", 0.6897, 0.3453, 0.8437], ["O", 0.042, 0.4692, 0.9089], ["Al", 0.1515, 0.3486, 0.9182], ["O", 0.2635, 0.8995, 0.5928], ["O", 0.3909, 0.696, 0.9506], ["O", 0.2518, 0.3536, 0.6055], ["O", 0.4855, 0.3813, 0.8149], ["Si", 0.3338, 0.2059, 0.7815], ["Al", 0.4415, 0.1794, 0.5675], ["O", 0.1838, 0.1287, 0.9785], ["O", 0.9092, 0.8121, 0.9756], ["Si", 0.6806, 0.1142, 0.956], ["O", 0.3861, 0.5856, 0.7661], ["Al", 0.6603, 0.6611, 0.936], ["O", 0.6755, 0.8692, 0.7157], ["O", 0.444, 0.6254, 0.532], ["O", 0.0972, 0.9597, 0.799], ["O", 0.5105, 0.2939, 0.5819], ["Al", 0.2947, 0.058, 0.712], ["Al", 0.0064, 0.4832, 0.6507], ["O", 0.5648, 0.6239, 0.6035], ["O", 0.5403, 0.7499, 0.8572], ["Al", 0.4588, 0.4965, 0.7887], ["O", 0.7289, 0.6582, 0.8821], ["O", 0.4474, 0.6073, 0.6805], ["Al", 0.8236, 0.5887, 0.6757], ["O", 0.5592, 0.4632, 0.5393], ["O", 0.1473, 0.6735, 0.9014], ["O", 0.2214, 0.665, 0.6988], ["O", 0.7213, 0.9326, 0.7828], ["O", 0.8149, 0.8533, 0.5162], ["Al", 0.9079, 0.776, 0.9261], ["Al", 0.8519, 0.1215, 0.8416], ["O", 0.9264, 0.6426, 0.9158], ["Al", 0.2235, 0.931, 0.6411], ["Al", 0.9242, 0.5972, 0.5734], ["O", 0.6741, 0.8771, 0.8603], ["O", 0.2341, 0.4249, 0.9466], ["O", 0.6575, 0.1784, 0.9172], ["O", 0.9051, 0.4562, 0.7523], ["O", 0.0979, 0.7269, 0.8094], ["O", 0.5671, 0.9466, 0.9151], ["O", 0.1614, 0.9622, 0.8743], ["Al", 0.1054, 0.2319, 0.7176], ["O", 0.2973, 0.4601, 0.7064], ["O", 0.7272, 0.3874, 0.5787], ["O", 0.5639, 0.0865, 0.9748], ["Al", 0.2953, 0.93, 0.857], ["O", 0.3684, 0.6179, 0.8775], ["Al", 0.588, 0.8638, 0.6019], ["O", 0.4046, 0.3662, 0.8941], ["Al", 0.8263, 0.9881, 0.5283], ["O", 0.0292, 0.6166, 0.5382], ["O", 0.9284, 0.6495, 0.7013], ["O", 0.1949, 0.7601, 0.5311], ["O", 0.4308, 0.1597, 0.6196], ["O", 0.5199, 0.8455, 0.7787], ["O", 0.9001, 0.0353, 0.6397], ["O", 0.9991, 0.1809, 0.686], ["Al", 0.4418, 0.3066, 0.8527], ["O", 0.5305, 0.0211, 0.6822], ["O", 0.1368, 0.1937, 0.6195], ["O", 0.1539, 0.9789, 0.5363], ["Al", 0.7666, 0.0422, 0.6197], ["Al", 0.0504, 0.834, 0.7874], ["Al", 0.8607, 0.5217, 0.7985], ["O", 0.0849, 0.6097, 0.9763], ["O", 0.6903, 0.7809, 0.5808], ["O", 0.8646, 0.8209, 0.7397], ["Al", 0.6619, 0.9784, 0.8239], ["Al", 0.962, 0.78, 0.7062], ["O", 0.6138, 0.1638, 0.726], ["O", 0.7142, 0.051, 0.5132], ["O", 0.0136, 0.8306, 0.8977], ["Al", 0.4917, 0.6244, 0.8648], ["O", 0.9014, 0.731, 0.5818], ["O", 0.3144, 0.3018, 0.754], ["Al", 0.6737, 0.7408, 0.8478], ["Al", 0.8129, 0.8218, 0.5675], ["O", 0.7443, 0.1719, 0.9902], ["O", 0.7573, 0.1372, 0.6663], ["Al", 0.9259, 0.8901, 0.8643], ["Al", 0.9882, 0.5585, 0.7354], ["O", 0.8809, 0.4639, 0.6696], ["Al", 0.212, 0.2328, 0.8578], ["O", 0.4099, 0.4921, 0.6052]]}, "structure_after_r2scan": {"lattice_angstrom": [[13.113, 0.0, 0.0], [0.0, 13.113, 0.0], [0.0, 0.0, 33.763]], "sites_fractional": [["In", 0.0475, 0.0235, 0.4893], ["In", 0.26, 0.2505, 0.4827], ["In", 0.9801, 0.4954, 0.4992], ["In", 0.2681, 0.7654, 0.4779], ["In", 0.4706, 0.9798, 0.4896], ["In", 0.7545, 0.2808, 0.4766], ["In", 0.5307, 0.5393, 0.4859], ["In", 0.7324, 0.7578, 0.474], ["Sb", 0.1181, 0.3852, 0.4466], ["Sb", 0.3888, 0.1298, 0.4354], ["Sb", 0.127, 0.882, 0.4346], ["Sb", 0.3731, 0.6166, 0.4345], ["Sb", 0.6172, 0.3932, 0.4326], ["Sb", 0.8858, 0.1358, 0.4403], ["Sb", 0.6162, 0.8973, 0.4328], ["Sb", 0.8766, 0.6236, 0.4408], ["In", 0.002, 0.2552, 0.3893], ["In", 0.2555, 0.0067, 0.3878], ["In", 0.9996, 0.7491, 0.3894], ["In", 0.2438, 0.4957, 0.3888], ["In", 0.5058, 0.2553, 0.3859], ["In", 0.7606, 0.0154, 0.3891], ["In", 0.4987, 0.7512, 0.3889], ["In", 0.7566, 0.5065, 0.3872], ["Sb", 0.125, 0.125, 0.3398], ["Sb", 0.375, 0.375, 0.3398], ["Sb", 0.125, 0.625, 0.3398], ["Sb", 0.375, 0.875, 0.3398], ["Sb", 0.625, 0.125, 0.3398], ["Sb", 0.875, 0.375, 0.3398], ["Sb", 0.625, 0.625, 0.3398], ["Sb", 0.875, 0.875, 0.3398], ["In", 0.0, 0.0, 0.2913], ["In", 0.25, 0.25, 0.2913], ["In", 0.0, 0.5, 0.2913], ["In", 0.25, 0.75, 0.2913], ["In", 0.5, 0.0, 0.2913], ["In", 0.75, 0.25, 0.2913], ["In", 0.5, 0.5, 0.2913], ["In", 0.75, 0.75, 0.2913], ["Sb", 0.125, 0.375, 0.2427], ["Sb", 0.375, 0.125, 0.2427], ["Sb", 0.125, 0.875, 0.2427], ["Sb", 0.375, 0.625, 0.2427], ["Sb", 0.625, 0.375, 0.2427], ["Sb", 0.875, 0.125, 0.2427], ["Sb", 0.625, 0.875, 0.2427], ["Sb", 0.875, 0.625, 0.2427], ["In", 0.0, 0.25, 0.1942], ["In", 0.25, 0.0, 0.1942], ["In", 0.0, 0.75, 0.1942], ["In", 0.25, 0.5, 0.1942], ["In", 0.5, 0.25, 0.1942], ["In", 0.75, 0.0, 0.1942], ["In", 0.5, 0.75, 0.1942], ["In", 0.75, 0.5, 0.1942], ["Sb", 0.125, 0.125, 0.1456], ["Sb", 0.375, 0.375, 0.1456], ["Sb", 0.125, 0.625, 0.1456], ["Sb", 0.375, 0.875, 0.1456], ["Sb", 0.625, 0.125, 0.1456], ["Sb", 0.875, 0.375, 0.1456], ["Sb", 0.625, 0.625, 0.1456], ["Sb", 0.875, 0.875, 0.1456], ["In", 0.9916, 0.0121, 0.0934], ["In", 0.259, 0.2423, 0.0982], ["In", 0.0055, 0.4899, 0.098], ["In", 0.2491, 0.7513, 0.0986], ["In", 0.5098, 0.9939, 0.0987], ["In", 0.7516, 0.2474, 0.092], ["In", 0.5009, 0.4959, 0.094], ["In", 0.7528, 0.7462, 0.1], ["Sb", 0.1313, 0.3639, 0.0498], ["Sb", 0.3625, 0.0914, 0.0535], ["Sb", 0.1272, 0.8732, 0.0483], ["Sb", 0.3625, 0.6239, 0.0493], ["Sb", 0.6206, 0.3661, 0.0411], ["Sb", 0.8726, 0.1213, 0.0334], ["Sb", 0.6449, 0.8762, 0.0496], ["Sb", 0.8651, 0.607, 0.0548], ["In", 0.0559, 0.2069, 0.9991], ["In", 0.2498, 0.9694, 0.9891], ["In", 0.0119, 0.7162, 0.0143], ["In", 0.2153, 0.5166, 0.9993], ["In", 0.4938, 0.2097, 0.008], ["In", 0.8166, 0.9272, 0.999], ["In", 0.4993, 0.7612, 0.0104], ["In", 0.7742, 0.4744, 0.9983], ["Al", 0.8271, 0.3521, 0.8622], ["O", 0.9016, 0.6306, 0.7803], ["O", 0.7903, 0.4212, 0.5059], ["O", 0.2201, 0.5327, 0.5548], ["O", 0.2215, 0.9282, 0.7326], ["O", 0.9454, 0.0148, 0.8613], ["Al", 0.4814, 0.273, 0.6374], ["O", 0.135, 0.6934, 0.6062], ["O", 0.8476, 0.4068, 0.911], ["O", 0.7413, 0.9976, 0.9479], ["Al", 0.1498, 0.863, 0.5632], ["O", 0.375, 0.2649, 0.9696], ["Al", 0.8123, 0.4089, 0.7144], ["O", 0.1525, 0.3502, 0.866], ["Al", 0.6221, 0.7874, 0.7603], ["O", 0.4181, 0.8175, 0.4901], ["Al", 0.8191, 0.5489, 0.8991], ["O", 0.5749, 0.6667, 0.7408], ["Si", 0.1151, 0.602, 0.8074], ["O", 0.1677, 0.1128, 0.7043], ["Si", 0.4736, 0.5943, 0.9515], ["Al", 0.3645, 0.4899, 0.6644], ["O", 0.9645, 0.8138, 0.658], ["O", 0.2455, 0.543, 0.6417], ["O", 0.0627, 0.4999, 0.6975], ["O", 0.3547, 0.7735, 0.7333], ["Al", 0.3554, 0.8107, 0.9358], ["O", 0.035, 0.8575, 0.5906], ["O", 0.229, 0.2257, 0.9113], ["O", 0.5279, 0.1922, 0.8569], ["O", 0.8123, 0.9461, 0.5811], ["Al", 0.6071, 0.3436, 0.5587], ["O", 0.9582, 0.3348, 0.8381], ["Al", 0.4307, 0.6567, 0.7324], ["Al", 0.2518, 0.6555, 0.8672], ["O", 0.752, 0.6484, 0.6436], ["O", 0.3779, 0.1645, 0.7046], ["O", 0.8307, 0.8529, 0.9004], ["Al", 0.671, 0.204, 0.8687], ["O", 0.073, 0.2701, 0.7646], ["O", 0.7499, 0.5563, 0.9464], ["Al", 0.2481, 0.0631, 0.5302], ["Al", 0.4727, 0.6837, 0.6418], ["Al", 0.8766, 0.1024, 0.6852], ["Al", 0.3685, 0.3828, 0.9423], ["Si", 0.1529, 0.305, 0.6334], ["Al", 0.2152, 0.7926, 0.7171], ["Al", 0.456, 0.0903, 0.8349], ["O", 0.0272, 0.5322, 0.8281], ["O", 0.696, 0.1186, 0.5871], ["Si", 0.6733, 0.2119, 0.6921], ["Si", 0.6476, 0.1239, 0.5438], ["Al", 0.0958, 0.1117, 0.6599], ["O", 0.1086, 0.5655, 0.7607], ["O", 0.3095, 0.0035, 0.6631], ["Al", 0.5222, 0.8775, 0.872], ["O", 0.0549, 0.3771, 0.6289], ["O", 0.5241, 0.0995, 0.5419], ["O", 0.9714, 0.5912, 0.624], ["O", 0.0437, 0.2872, 0.9438], ["O", 0.3401, 0.0534, 0.8551], ["O", 0.4678, 0.9536, 0.6094], ["O", 0.6527, 0.2432, 0.5262], ["O", 0.4032, 0.9939, 0.7398], ["O", 0.7137, 0.7324, 0.7983], ["O", 0.77, 0.5733, 0.5653], ["Al", 0.4807, 0.5437, 0.5727], ["O", 0.6826, 0.7817, 0.9455], ["O", 0.4457, 0.1462, 0.7846], ["O", 0.9245, 0.8288, 0.8171], ["Al", 0.0047, 0.7323, 0.6165], ["Al", 0.3846, 0.897, 0.5754], ["Al", 0.1501, 0.82, 0.8996], ["O", 0.7175, 0.5035, 0.7893], ["O", 0.733, 0.5229, 0.7112], ["O", 0.0981, 0.9865, 0.6443], ["Al", 0.4933, 0.7385, 0.5212], ["O", 0.8579, 0.017, 0.7219], ["O", 0.5558, 0.4529, 0.7586], ["Al", 0.7797, 0.9271, 0.7393], ["Al", 0.2367, 0.6833, 0.6452], ["O", 0.5973, 0.2609, 0.6599], ["O", 0.5491, 0.5903, 0.9124], ["Al", 0.3162, 0.313, 0.7046], ["Al", 0.2671, 0.4761, 0.5965], ["Al", 0.9487, 0.3828, 0.9427], ["Al", 0.1857, 0.5352, 0.7153], ["Al", 0.4796, 0.9907, 0.9506], ["O", 0.7192, 0.0835, 0.8434], ["O", 0.9154, 0.4588, 0.56], ["O", 0.6674, 0.9388, 0.6336], ["O", 0.3974, 0.8769, 0.8924], ["O", 0.2269, 0.8482, 0.9437], ["O", 0.1072, 0.1584, 0.8391], ["O", 0.4951, 0.8214, 0.5623], ["Al", 0.0106, 0.2334, 0.8068], ["Al", 0.0574, 0.5934, 0.9262], ["O", 0.1782, 0.1182, 0.4902], ["Al", 0.4869, 0.1005, 0.7286], ["O", 0.5317, 0.9805, 0.8359], ["O", 0.9267, 0.0472, 0.5231], ["O", 0.2514, 0.107, 0.7737], ["O", 0.4049, 0.3545, 0.6665], ["O", 0.2012, 0.8113, 0.6654], ["Al", 0.6172, 0.4275, 0.8135], ["O", 0.8174, 0.2201, 0.8733], ["Al", 0.0445, 0.4261, 0.8567], ["O", 0.5454, 0.796, 0.6507], ["Al", 0.432, 0.0394, 0.6469], ["O", 0.067, 0.7972, 0.7375], ["Al", 0.2908, 0.1675, 0.9515], ["O", 0.1823, 0.2974, 0.6833], ["O", 0.9156, 0.1466, 0.8022], ["O", 0.6051, 0.6837, 0.4996], ["O", 0.2481, 0.7902, 0.8652], ["Al", 0.7001, 0.891, 0.9171], ["O", 0.3186, 0.1787, 0.5411], ["Al", 0.2169, 0.9786, 0.7803], ["Al", 0.1473, 0.64, 0.557], ["O", 0.3556, 0.7167, 0.6231], ["Al", 0.0778, 0.0281, 0.8468], ["O", 0.5425, 0.5456, 0.8276], ["Al", 0.9817, 0.931, 0.6294], ["Al", 0.6887, 0.6464, 0.6003], ["Al", 0.8451, 0.749, 0.7867], ["O", 0.4249, 0.8797, 0.9746], ["Si", 0.7918, 0.4499, 0.5527], ["O", 0.3224, 0.2431, 0.8302], ["Al", 0.6421, 0.5475, 0.7474], ["O", 0.3602, 0.0539, 0.9491], ["O", 0.4256, 0.4881, 0.965], ["Al", 0.5986, 0.9049, 0.6768], ["O", 0.3089, 0.9031, 0.8044], ["Al", 0.3979, 0.8762, 0.7646], ["O", 0.7553, 0.2923, 0.7112], ["O", 0.2189, 0.574, 0.8289], ["O", 0.9131, 0.4086, 0.9899], ["O", 0.5685, 0.6341, 0.9804], ["O", 0.3542, 0.9776, 0.5343], ["O", 0.8373, 0.4924, 0.8497], ["O", 0.6881, 0.3385, 0.8451], ["O", 0.0452, 0.461, 0.9111], ["Al", 0.1517, 0.3439, 0.9197], ["O", 0.2574, 0.8935, 0.594], ["O", 0.395, 0.6905, 0.9522], ["O", 0.245, 0.3488, 0.6074], ["O", 0.4832, 0.3728, 0.8162], ["Si", 0.332, 0.1996, 0.7831], ["Al", 0.4331, 0.1758, 0.5687], ["O", 0.1858, 0.1225, 0.9807], ["O", 0.912, 0.8061, 0.9767], ["Si", 0.6811, 0.109, 0.9576], ["O", 0.3809, 0.5789, 0.7681], ["Al", 0.6615, 0.6535, 0.9361], ["O", 0.6685, 0.8628, 0.7177], ["O", 0.4382, 0.6214, 0.5338], ["O", 0.095, 0.9534, 0.8014], ["O", 0.5036, 0.2888, 0.5836], ["Al", 0.2897, 0.0519, 0.7135], ["Al", 0.0002, 0.4781, 0.6522], ["O", 0.557, 0.6175, 0.6058], ["O", 0.54, 0.7429, 0.8592], ["Al", 0.4529, 0.4875, 0.7896], ["O", 0.7301, 0.6526, 0.883], ["O", 0.4402, 0.6001, 0.6823], ["Al", 0.8183, 0.5825, 0.6769], ["O", 0.5517, 0.4583, 0.5412], ["O", 0.1485, 0.6664, 0.9027], ["O", 0.2142, 0.6592, 0.7007], ["O", 0.7216, 0.9287, 0.7847], ["O", 0.8059, 0.8477, 0.5174], ["Al", 0.9097, 0.7683, 0.9272], ["Al", 0.8526, 0.1152, 0.8443], ["O", 0.9279, 0.6349, 0.9171], ["Al", 0.2191, 0.9245, 0.6424], ["Al", 0.9157, 0.5931, 0.5753], ["O", 0.6748, 0.8703, 0.8617], ["O", 0.2359, 0.4184, 0.9483], ["O", 0.6586, 0.1749, 0.9192], ["O", 0.8982, 0.4498, 0.7538], ["O", 0.0984, 0.7228, 0.811], ["O", 0.5682, 0.9396, 0.9162], ["O", 0.1623, 0.9557, 0.876], ["Al", 0.0992, 0.2247, 0.7191], ["O", 0.2902, 0.4542, 0.7083], ["O", 0.7207, 0.3821, 0.5803], ["O", 0.563, 0.0795, 0.9753], ["Al", 0.296, 0.9236, 0.8583], ["O", 0.368, 0.6104, 0.8803], ["Al", 0.5801, 0.8585, 0.6035], ["O", 0.408, 0.3583, 0.8958], ["Al", 0.8168, 0.9827, 0.5295], ["O", 0.0209, 0.6129, 0.5401], ["O", 0.9215, 0.643, 0.7036], ["O", 0.1867, 0.7565, 0.5332], ["O", 0.4225, 0.1547, 0.6209], ["O", 0.5152, 0.8365, 0.7803], ["O", 0.8931, 0.0274, 0.6403], ["O", 0.9933, 0.1733, 0.6875], ["Al", 0.4416, 0.298, 0.8542], ["O", 0.5237, 0.0153, 0.6834], ["O", 0.1311, 0.188, 0.6214], ["O", 0.146, 0.978, 0.5382], ["Al", 0.7587, 0.0351, 0.6202], ["Al", 0.0477, 0.8285, 0.7891], ["Al", 0.8494, 0.5155, 0.7986], ["O", 0.0873, 0.6036, 0.9774], ["O", 0.6817, 0.7746, 0.5828], ["O", 0.8591, 0.8143, 0.7411], ["Al", 0.6634, 0.9728, 0.8258], ["Al", 0.9569, 0.7733, 0.708], ["O", 0.6086, 0.157, 0.7271], ["O", 0.7058, 0.0473, 0.5141], ["O", 0.0144, 0.8233, 0.8986], ["Al", 0.4901, 0.6171, 0.8657], ["O", 0.8933, 0.727, 0.5836], ["O", 0.3128, 0.2967, 0.7562], ["Al", 0.6728, 0.7348, 0.849], ["Al", 0.8036, 0.8163, 0.5686], ["O", 0.741, 0.1638, 0.993], ["O", 0.7509, 0.1313, 0.667], ["Al", 0.9247, 0.8832, 0.8659], ["Al", 0.9824, 0.5524, 0.7376], ["O", 0.8753, 0.4574, 0.6711], ["Al", 0.2115, 0.2268, 0.8597], ["O", 0.4013, 0.4871, 0.607]]}, "definitions": "The barrier for holes is the channel's valence edge less the insulator's, and that for electrons is the insulator's conduction edge less the channel's. By our own rule, the glass's valence edge passes over one filled level for every 20 anions, which in oxides usually puts it 0.2 to 0.7 eV under the highest, and with nitrogen can put it further. Its conduction edge passes over up to as many empty levels that are spread over fewer than ten atoms.", "notes_on_the_results": {"caveats": ["The channel has next to no gap in this calculation, and any that the real one has would lower the barrier for electrons."]}, "run_times": ["r²SCAN and HSE06 on the channel's crystal in our DFT code (8 atoms): 59 s on 16 vCPUs (AMD EPYC).", "melt, quench and vibrations of the glass with PET-MAD, 6 runs (125 atoms): 2,697 to 4,099 s each on 4 vCPUs (AMD EPYC).", "r²SCAN relaxation of the glass in our DFT code, 6 runs (125 atoms): 99 to 333 s each on 16 vCPUs (AMD EPYC, Intel Xeon).", "levels of the glass in our DFT code, once with HSE06 and twice with dielectric-dependent PBE0, 6 runs (125 atoms): 133 to 356 s each on 16 vCPUs (AMD EPYC, Intel Xeon).", "melt and quench of the insulator on the channel with PET-MAD, 10 runs (314 atoms): 1,057 to 1,584 s each on 16 vCPUs (AMD EPYC, Intel Xeon).", "r²SCAN relaxation of the stack in our DFT code, 10 runs (314 atoms): 298 to 627 s each on 16 vCPUs (AMD EPYC, Intel Xeon)."]}